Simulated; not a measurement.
{"step": "CHOH* → COH* + H*", "face": "C54-TiSi₂(131)", "about": "Part of a network of reactions for the thermal atomic layer deposition of TiSi2 on itself. The slab was cut from the crystal at rev-vdW-DF2's lattice (a = 4.805, b = 8.267, c = 8.541 Å), and is 7.5 Å thick, with its lowest 50% of atoms held and Si and Ti outermost. In rev-vdW-DF2 its surface energy is 10% above that of the lowest face that was tried, (111), at chemical potentials midway between those of the film's equilibria with its two neighbouring solids. In rev-vdW-DF2's tests of this slab with Cl, CO and an adatom, a finer k-mesh than the energies' moved an energy of adsorption by up to 0.01 eV (0.8%), a wider cell (where the site was the same) by 0.008 eV (0.5%), and more held layers by 0.01 eV (0.7%), where the percentages are of those energies' mean size. By rev-vdW-DF2's static energies this ending would take up more Si even at the film's Si-poor limit, so a lone fragment here binds to a face that would probably be partly covered. The film is taken to be this form of the crystal, though it may grow in another, or be amorphous.", "method": "Plane-wave PAW DFT in our DFT code. rev-vdW-DF2 made the structures and vibrations, from starts that learned potentials proposed, and r²SCAN+rVV10, optB88-vdW and RPBE are single points on those structures. optB88-vdW is close kin to rev-vdW-DF2, so their agreement shows little, and RPBE has no dispersion, so it binds large fragments too weakly. A star marks what is adsorbed. Each fragment is alone in its cell on a clean face, where a film that grows is crowded and rough. Energies are electronic, with no zero-point energy unless they say so. The slab is Ti24Si48, with its lowest 36 atoms held, in a cell of 1.11 nm² by 22.5 Å, with a dipole correction. Its k-mesh is 2×2 shifted for structures and 3×3 shifted for energies, which are extrapolated from a Gaussian smearing of 0.2 eV. Each energy had a search for lower electronic states. rev-vdW-DF2's also tested for a magnet, and the other methods have spin only where it found one. Wavenumbers are with the slab held still, so by the reduced mass the stretch of a bond to one of its atoms is too low, by up to about half where that atom is much the lighter. Reactants and products are each at their lowest found, and apart, from runs that aren't among those timed here. Atoms count as bonded within 1.22 times the sum of their covalent radii plus 0.1 Å, and hollows of different stacking aren't told apart.", "search": "The learned potential PET-MAD began 18 scans and 40 guesses with the bonds half made, and refined the lowest, which it also tried at 24 other places. Another learned potential climbed from 32 copies of the lowest tops. DFT tried 2 of the lowest paths, and a lower one may exist. Moves between sites and conformers are taken to be faster than the step. One calculator jumped between all these structures, which is the likely cause of any warning on its trajectory's energy.", "known_errors": ["Against 15 barriers of small molecules on Ru, Rh, Ir and NiAl, derived from measurements (three are those of functionals that match molecular beams, one of them RPBE), the mean absolute error was 0.41 eV (46% of the mean size) in rev-vdW-DF2, 0.50 (55%) in r²SCAN+rVV10, 0.35 (39%) in optB88-vdW and 0.16 (18%) in RPBE. On average rev-vdW-DF2 put the 7 from the gas 0.56 eV (77%) too low, the 5 splittings on the surface 0.29 eV (31%) too low and the 3 recombinations 0.28 eV (22%) too high. In rev-vdW-DF2, 29 differences between them of over 0.2 eV (0.87 on average) were 58% off, and 86% had the right sign. So rev-vdW-DF2 missed our pass mark (0.2 eV and 25%, with differences under 50% off and 85% right in sign). RPBE met it. Trends between faces are barely tested. No measured case had a halogen, a precursor or a large ligand, or was on Mo or a silicide.", "A random 162 steps were searched again on PET-MAD alone, about three times as hard and from another seed. In rev-vdW-DF2 its top was over 0.1 eV lower (about 14% of a typical barrier) in 24, and that much higher in 11. Only 10 of the lower ones were converged saddles that lead to the products, and those were at most 0.5 eV lower.", "As a test of the program alone, VASP made r²SCAN+rVV10 single points on the same structures for 1099 steps of smaller fragments without spin. Its barriers differed from our DFT code's by a mean 0.004 eV (0.6% of their mean size), and by at most 0.03."], "outcome": "The top is a saddle that was converged on DFT's forces, with a negative curvature along its mode. DFT relaxations from its two sides gave the structures before and after it. Those could stop at 0.05 eV/Å, so either may be a shelf and no true minimum.", "top_above_the_reactants_eV": {"rev-vdW-DF2": 0.86, "r²SCAN+rVV10": 0.95, "optB88-vdW": 0.91, "RPBE": 0.91, "range": "0.09 eV, 10% of their mean size (0.09 eV without RPBE)"}, "reaction_energy_eV": {"rev-vdW-DF2": 0.33, "r²SCAN+rVV10": 0.41, "optB88-vdW": 0.33, "RPBE": 0.38, "range": "0.08 eV, 22% of their mean size (0.08 eV without RPBE)", "signs": "agree"}, "rates": {"about": "By transition-state theory, at kT/h over the highest in free energy of the top and the two sides, with no tunnelling, diffusion or count of equivalent paths. Where two fragments meet, a constant is per site, and is to be multiplied by both coverages. The adsorbate's atoms vibrate harmonically on a rigid slab, with imaginary modes and those under 50 cm⁻¹ raised to that, which understates the entropy of what is loosely bound.", "°C": [200, 300, 400], "forward": {"rev-vdW-DF2_zero_point_change_to_the_top_eV": -0.13, "rev-vdW-DF2_prefactor_over_the_top_at_300_°C_per_s": "6.5e+12", "log10_rate_constant_per_s": {"rev-vdW-DF2": [5.0, 6.4, 7.4], "r²SCAN+rVV10": [4.0, 5.6, 6.7], "optB88-vdW": [4.4, 6.0, 7.0], "RPBE": [4.5, 6.0, 7.0], "range": [1.0, 0.8, 0.7], "range_without_RPBE": [1.0, 0.8, 0.7]}}, "backward": {"rev-vdW-DF2_zero_point_change_to_the_top_eV": -0.03, "rev-vdW-DF2_prefactor_over_the_top_at_300_°C_per_s": "9.0e+12", "log10_rate_constant_per_s": {"rev-vdW-DF2": [7.6, 8.6, 9.3], "r²SCAN+rVV10": [7.4, 8.4, 9.1], "optB88-vdW": [7.1, 8.1, 8.9], "RPBE": [7.6, 8.6, 9.3], "range": [0.5, 0.5, 0.4], "range_without_RPBE": [0.5, 0.5, 0.4]}}}, "in_rev-vdW-DF2": {"apart": {"CHOH*": "C to 1 Si and 2 Ti; O to 1 Ti", "COH*": "C to 1 Si and 2 Ti; O to 1 Ti", "H*": "H to 2 Ti"}, "along_the_path": {"before": {"eV_against_the_top_on_the_structures_mesh": -0.86, "parting_C1–H2_Å": 1.11, "bonded": "C to 1 Si and 2 Ti; O to 1 Ti"}, "top": {"eV_against_the_top_on_the_structures_mesh": 0.0, "parting_C1–H2_Å": 1.65, "bonded": "C to 1 Si and 2 Ti; H to 1 Ti; O to 1 Ti"}, "after": {"eV_against_the_top_on_the_structures_mesh": -0.42, "parting_C1–H2_Å": 2.56, "bonded": "C to 1 Si and 2 Ti; H to 1 Si and 1 Ti; O to 1 Ti"}}, "at_the_top": {"bonds_to_the_slab_Å": {"C1–Si(s)": [1.86], "C1–Ti(s)": [2.02, 2.23], "H2–Ti(s)": [1.79], "O3–Ti(s)": [2.2]}, "own_bonds_Å": {"C1–O3": 1.43, "O3–H4": 0.98}, "bader_charge_e": -1.46, "bader_charges_e": {"C1": -0.8, "H2": -0.15, "O3": -1.08, "H4": 0.58}, "work_function_eV": {"clean": 4.38, "with_it": 4.04}, "d_band_centre_of_the_bonded_atoms_when_clean_eV": 1.09, "largest_move_of_a_slab_atom_Å": 0.18, "wavenumbers_cm-1": "1064i 196 221 350 434 484 535 651 977 1152 1596 3577", "structure_Å": "C1 0.00 0.00 0.94; H2 -0.89 -1.38 1.05; O3 -0.68 0.75 1.95; H4 -0.03 1.24 2.50; Ti(s) -0.22 -1.28 -0.61; Ti(s) -1.18 1.64 0.00; Si(s) 1.51 0.58 0.01"}}, "run_times": ["a search for a fragment's poses with the learned potential PET-MAD (76 atoms): 216 s on 16 vCPUs (Intel Xeon).", "a search for a step's saddles with the learned potential PET-MAD (76 atoms): 853 s on 16 vCPUs (Intel Xeon).", "rev-vdW-DF2 search for a saddle and its ends in our DFT code, with the learned potential PET-MAD choosing the steps, 2 runs (76 atoms): 181 to 323 s each on 16 vCPUs (AMD EPYC, Intel Xeon).", "rev-vdW-DF2 relaxation of a slab in our DFT code (72 atoms): 31 s on 16 vCPUs (AMD EPYC).", "rev-vdW-DF2 single point on a slab in our DFT code, with a search for lower electronic states, 3 runs (72 to 76 atoms): 17 to 180 s each on 16 vCPUs (AMD EPYC, Intel Xeon).", "r²SCAN+rVV10 single point on a slab in our DFT code, with a search for lower electronic states, 2 runs (72 to 76 atoms): 97 to 224 s each on 16 vCPUs (AMD EPYC, Intel Xeon).", "optB88-vdW single point on a slab in our DFT code, with a search for lower electronic states, 2 runs (72 to 76 atoms): 41 to 68 s each on 16 vCPUs (AMD EPYC, Intel Xeon).", "RPBE single point on a slab in our DFT code, with a search for lower electronic states, 2 runs (72 to 76 atoms): 38 to 50 s each on 16 vCPUs (Intel Xeon).", "searches for saddles and their ends with a learned potential, and not DFT (76 atoms): 15 s on one shared H100.", "rev-vdW-DF2 force constants of an adsorbate by finite differences in our DFT code (76 atoms): 355 s on 16 vCPUs (Intel Xeon)."]}